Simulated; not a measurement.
{"formula": "Li2BaGeTe4", "space_group": "I-42m", "property": "Bader charges", "method": {"name": "r²SCAN+rVV10, with Bader's analysis of the density", "program": "our DFT code", "known_error": "In our tests on over 100 crystals, our DFT code's and VASP's mean charges of an element differed by 0.01 e in the median, and by about 0.3 e at most, in perchlorates, where our DFT code's match a calculation with all the electrons."}, "notes": ["A Bader charge is not an oxidation state: in a salt it's usually smaller, and in an alloy it also counts how the atoms share the space.", "Our own script averages the atoms' charges, and gives any maximum of the density on a bond between two like atoms of a non-metal or metalloid to those atoms.", "The values leave out spin–orbit coupling."], "caution": "The crystal's structure or ground state is in some doubt; see the notes after the results.", "values": {"mean_charges_e": {"Li": 0.89, "Ba": 1.43, "Ge": 0.49, "Te": -0.92}, "mean_basin_volumes_Å3": {"Li": 4.4, "Ba": 28.8, "Ge": 19.1, "Te": 49.2}}, "structure": {"cell": {"a": 7.581, "c": 8.82}, "sites": [["Li", "4d", 0, 0.5, 0.25], ["Ba", "2a", 0, 0, 0], ["Ge", "2b", 0, 0, 0.5], ["Te", "8i", 0.1981, 0.1981, 0.3332]], "relaxed_in": "r²SCAN+rVV10", "starting_structure": "a calculated one, made by putting other elements into a structure from the Materials Project or the Crystallography Open Database and relaxing it with the learned potential PET-OMat"}, "ground_state": {"method": "r²SCAN+rVV10", "program": "our DFT code", "energy_above_hull_meV_per_atom": 0, "magnetic_order": "none"}, "notes_on_the_results": {"notes": ["The remaining notes are on the crystal's structure and ground state.", "In r²SCAN+rVV10, a gap as narrow as this crystal's is often half the real one, or less."]}, "run_times": {"this_property": ["Our DFT code, r²SCAN+rVV10 single point with Bader charges (8 atoms, 192 k-points): 35 s on 4 vCPUs (Intel Xeon)."]}}